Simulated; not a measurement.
{"formula": "CoPtAl2", "space_group": "P4/mmm", "property": "optical response and colour of a metal", "method": {"name": "r²SCAN", "program": "dft", "known_error": "In our tests on 21 metals, its reflectance near 633 nm missed the measured one by 4 percentage points in the median, but by 19 to 28 in copper, TiN and AuAl₂, and in an earlier test by 38 in VN."}, "notes": ["The spectrum is that of independent particles, without local fields or spin–orbit coupling. The free electrons' damping isn't calculated, but taken as 0.1 eV. The transitions between bands are smeared by 0.1 eV, and their lifetimes, which would smooth peaks and dips, are left out.", "A reflectance is a flat surface's at normal incidence, and the colour is that of its mirror reflection in daylight. They and ε are means over polarisations. The film is free-standing and has that mean ε, and the sunlight is AM1.5G. The sphere is far smaller than the wavelength, and a value for a range is a mean over photon energy.", "These are the figures of the magnetic order that is given, and can change much with that order. The plasma energy and colour can be far off if the moments are false.", "The lowest plasmon is taken as the first energy at which ε₁ rises through zero with an ε₂ under 2, or under 5 if that zero is sharp. The strongest peak of energy loss can lie far higher. Over 8 eV ε₁ often grazes zero, so the plasmon can be many eV wide, and another zero could have counted. Its energy hasn't been tested against measurement.", "The remaining notes are on the crystal's structure and ground state.", "r²SCAN puts the magnetic metals Cr, Fe and Co too low in energy beside many of their compounds, so one that has been made can seem unstable, most of all where that element is among its competing phases.", "r²SCAN can give a metal moments that are too large, or that the real one lacks, and can choose the wrong order."], "structure": {"cell": {"a": 2.966, "c": 5.887}, "sites": [["Co", "1a", 0, 0, 0], ["Pt", "1b", 0, 0, 0.5], ["Al", "2h", 0.5, 0.5, 0.2272]], "relaxed_in": "r²SCAN", "starting_structure": "a calculated one from the Alexandria database"}, "values": {"unscreened_plasma_energy_of_free_electrons_eV": 6.28, "least_unscreened_plasma_energy_over_polarisations_eV": 5.41, "polarisation_of_plasmon_and_onset": "across c", "lowest_plasmon_eV": 20.29, "interband_onset_eV": null, "reflectance_percent": {"450 nm": 40, "550 nm": 39, "633 nm": 42, "650 nm": 43}, "permittivity_at_633_nm": {"ε1": 0.48, "ε2": 9.5}, "interband_ε2": {"0.5 eV": 22, "0.75 eV": 18, "1 eV": 16, "1.25 eV": 10, "1.5 eV": 8.4, "2 eV": 9.1, "3 eV": 12, "5 eV": 7.2}, "colour_CIELAB": {"L*": 69, "a*": 2, "b*": -1, "C*": 2}, "sunlight_absorbed_by_an_opaque_piece_percent": 42, "daylight_through_a_10_nm_film_percent": 40, "width_of_hyperbolic_range_eV": 0.0, "absorption_of_a_small_sphere_in_water_um2_per_um3": {"400 to 700 nm": 20, "700 to 1350 nm": 8.7}, "mean_interband_ε2_from_800_to_2500_nm": 14}, "ground_state": {"method": "r²SCAN", "program": "dft", "energy_above_hull_meV_per_atom": 36, "magnetic_order": "ferromagnetic"}, "notes_on_the_results": {"notes": ["The free electrons' plasma energy is 6.28 eV (6.7 across c and 5.4 along c). The plasmon is given for light polarised across c, where the crystal conducts best. That polarisation's ε₁ first rises through zero at 2.03 eV, but with an ε₂ of 8.4 that is too damped to count as a plasmon. The lowest zero that is sharp, or has little loss, is the plasmon at 20.29 eV.", "Up to 8 eV, the mean ε₂ of the transitions between bands has local peaks of 12 at 3.0 eV and 8.8 at 6.2 eV. For light polarised across c, the ε₂ of the transitions between bands is already over 1 at 0.3 eV, the lowest energy that is looked at, so no onset is given. A clear window, in which it stays under 1 just above the plasmon, is looked for only where the plasmon lies under 5 eV.", "At 633 nm, by axis, ε is −1.1 + 8.3i across c and 3.5 + 12i along c.", "The absorption of a small sphere of it in water has no strong, clear peak between 0.5 and 5 eV, but rises to 52 μm² per μm³ by 5 eV. The sphere's plasmon needs ε₁ near −3.5 and a small ε₂.", "From 4.69 eV to 5.10 eV, ε₁ is negative for one polarisation and positive for another, and that is the widest of several such stretches. But to count as hyperbolic it has to be larger in size than ε₂ in both, and no such range is 0.05 eV wide. Within that stretch it comes nearest at 4.84 eV, where ε is 1.7 + 7.5i across c and −1.2 + 8.9i along c.", "The remaining notes are on the crystal's structure and ground state.", "The crystal's relaxation began in space group Pmmm with 4 atoms in the primitive cell, and ended within 0.03 Å of the higher symmetry of space group P4/mmm."]}, "run_times": {"this_property": ["r²SCAN single point with independent-particle optics (4 atoms, 3,840 k-points, 1,920-point k-mesh for the optics, 50 bands, k·p interpolation between the k-points, spin-polarised): 62 s on 16 vCPUs (Intel Xeon)."]}}